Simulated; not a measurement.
{"material": "amorphous SiO₂/largely crystalline HfO₂ with an oxide layer of 75% Th and 25% B", "family": "dipole layers between amorphous silica and largely crystalline hafnia", "design": {"dopant": "B", "codopant": "Th", "share": 75}, "added_cations_1e14_per_cm2": {"B": 1.81, "Th": 5.44}, "method": "Learned potentials made this structure. NEP89 quenched the two films, and PET-MAD relaxed them, and then, with every mass set to 25 u, melted the middle of the stack at 5000 K, held it at 3200 K for 4.5 ps, cooled it to 1400 K in 9 ps and then to 100 K, and relaxed it. r²SCAN at 500 eV (PAW, Γ point, dipole correction) then relaxed it for up to 12 steps, towards 0.12 eV/Å. Atoms tagged 0 stayed where the potentials put them, and those tagged 2 moved as one body. The undoped stacks' and crystalline oxides' values were calculated beforehand in the DFT code, with the same PAW files. A threshold shift is the vacuum step of a blank, which is the same stack with a layer of HfO₂, less this stack's.", "check_against_measurements": "This method missed its check: for six elements, differences between mean shifts were 0.32 V off, where 0.25 was allowed and predicting no change gives 0.44. That supports a large change's direction, and not its size. The other quantities are unchecked. No measured shift was compared for B. No measured shift was compared for Th.", "limits": "There is no silicon channel, gate metal or fixed charge, and the layer was put at the interface by hand. The potentials have no explicit long-range electrostatics. PET-MAD's energies favour large dipoles more than r²SCAN's do, so it probably exaggerates differences between layers. The slab's free faces can set its gap. The melt's height is fixed by an assumed volume for each oxide, which the added thickness mostly repeats.", "note": "This is one small glass. Its step scatters from glass to glass by 0.6 to 1.2 V, depending on the layer, so only the mean of many is a prediction. A state's shares are as the DFT code divides it among the atoms, and another division would give other shares.", "zero_of_the_shifts": "The blank only adds HfO₂ to HfO₂, which should shift nothing, yet its vacuum step lies 0.26 ± 0.05 V from that of the stack with no layer, for an unknown cause. So the zero of these shifts is unsure by about that much, and those from the blank were mostly more negative than the measured ones.", "threshold_shift_of_all_cells_V": {"mean": -0.376, "standard_error": 0.064, "cells": 128, "mean_from_the_stack_with_no_layer": -0.111}, "r2SCAN": {"vacuum_step_hafnia_less_silica_eV": -1.666, "slab_gap_eV": 3.773, "highest_filled_state_shares": {"O": 0.94, "Si": 0.01, "Hf": 0.04, "Th": 0.01, "B": 0.0}, "lowest_empty_state_shares": {"O": 0.46, "Si": 0.0, "Hf": 0.4, "Th": 0.14, "B": 0.0}, "threshold_shift_V": 0.327, "largest_force_left_eV_per_angstrom": 0.11, "dopants": {"B": {"effective_coordination_number": 2.91, "oxygen_bond_angstrom": 1.372, "share_of_its_oxygens_on_Si": 0.67, "share_of_its_oxygens_on_Hf": 0.0}, "Th": {"effective_coordination_number": 5.12, "oxygen_bond_angstrom": 2.308, "share_of_its_oxygens_on_Si": 0.37, "share_of_its_oxygens_on_Hf": 0.52}}, "Si_O_Si_bridges": 39, "oxygens_on_one_Si": 18, "O_O_bonds": 0}, "structure_from_the_learned_potentials": {"cell_angstrom": [10.5, 10.5, 30.0], "elements": "O Si O O O O Si O O O Si O O O Si O O Si O Si O Si O O O Si O Si Si O Si Si O O O O Si O O O O O Si O O O O O Si Si Si Si O O O O O O O O Si O O Si Si Si O O Si O Si O Hf O O O Hf Hf Hf O O O Hf Hf O O O Hf Hf O O Hf O O O O Hf O O Hf Hf Hf O O O O O O Hf O Hf O O O O O Hf O Hf Hf O Hf O Hf O O O O O O Hf O Hf O O O O O Hf Hf O O O O O O Th Th Th B O O O O O O O O Th Th B O O O O Th O", "tags": "10101111011001011011101010001011110111000010000100101010010000010110110022222221112212211212111112211222112221112121212121212121221122121211121111111111111111111111111", "positions_angstrom": [[0.203, 1.291, 14.766], [9.276, 6.598, 9.02], [1.047, 10.158, 9.998], [2.996, 5.014, 5.303], [9.032, 0.004, 10.688], [6.577, 9.49, 10.236], [1.743, 5.929, 14.678], [0.62, 1.269, 12.029], [1.563, 6.036, 7.034], [8.535, 6.231, 10.405], [0.051, 0.003, 11.256], [9.256, 2.443, 7.588], [2.486, 1.594, 9.028], [1.128, 7.405, 17.644], [8.118, 1.306, 7.477], [6.768, 1.184, 11.452], [5.404, 4.968, 10.103], [5.619, 5.34, 8.574], [3.232, 0.156, 11.47], [2.562, 0.277, 9.988], [8.444, 1.746, 13.357], [3.418, 9.474, 7.557], [2.843, 2.711, 13.543], [8.483, 7.932, 8.502], [8.512, 0.382, 15.785], [4.455, 5.193, 6.006], [5.246, 6.572, 5.644], [1.819, 4.564, 6.371], [9.098, 1.615, 14.875], [4.248, 5.209, 7.664], [7.025, 2.175, 12.695], [1.045, 4.264, 10.313], [1.843, 5.097, 13.239], [10.188, 4.454, 11.226], [0.328, 7.123, 8.967], [0.468, 9.357, 12.466], [0.973, 7.806, 12.594], [1.916, 5.641, 10.221], [0.644, 3.569, 8.875], [4.739, 2.2, 7.72], [10.146, 8.079, 6.592], [4.772, 8.794, 6.981], [9.3, 5.722, 11.74], [6.522, 4.073, 8.055], [7.016, 1.912, 6.443], [3.622, 9.763, 9.16], [6.17, 6.789, 8.102], [6.826, 3.683, 12.012], [5.922, 2.996, 6.964], [5.887, 7.631, 6.729], [7.461, 0.337, 10.265], [8.675, 8.676, 7.076], [3.756, 1.0, 15.233], [8.685, 10.321, 7.125], [2.114, 3.39, 11.156], [0.257, 4.085, 6.268], [2.465, 3.141, 6.892], [10.296, 6.917, 12.062], [2.119, 8.528, 7.41], [7.323, 1.287, 8.891], [10.026, 3.853, 7.721], [3.101, 0.407, 6.824], [5.366, 3.873, 5.704], [5.693, 4.779, 11.648], [0.922, 7.451, 7.473], [7.099, 5.802, 17.853], [2.274, 7.615, 11.624], [9.201, 5.213, 8.121], [2.732, 3.951, 12.531], [6.216, 6.241, 12.173], [3.167, 1.871, 7.572], [7.318, 8.254, 6.238], [9.688, 2.506, 23.167], [8.333, 9.51, 24.628], [3.082, 6.005, 24.638], [8.332, 6.005, 24.629], [9.701, 6.004, 23.16], [7.031, 4.253, 24.267], [9.7, 9.507, 23.159], [9.52, 5.955, 21.033], [0.202, 2.867, 17.387], [9.355, 7.813, 18.956], [1.786, 7.755, 24.268], [7.038, 7.756, 24.259], [1.557, 7.207, 20.418], [8.274, 0.77, 22.677], [5.883, 2.508, 24.696], [9.606, 4.395, 16.616], [8.196, 7.582, 20.463], [3.024, 4.248, 22.686], [6.554, 6.385, 14.509], [1.778, 0.758, 24.275], [3.05, 9.279, 16.294], [1.896, 2.306, 20.124], [7.3, 5.958, 19.544], [6.973, 8.931, 19.671], [4.461, 0.236, 16.967], [0.63, 2.506, 24.697], [5.553, 4.253, 22.883], [5.763, 2.868, 18.63], [1.987, 2.93, 18.009], [4.448, 6.006, 23.165], [0.305, 4.253, 22.884], [5.893, 6.011, 24.687], [0.568, 5.286, 15.586], [9.642, 2.432, 20.947], [3.037, 7.758, 22.683], [5.552, 0.76, 22.883], [4.436, 2.507, 23.174], [1.741, 4.735, 19.181], [3.298, 0.766, 20.248], [4.122, 5.951, 20.962], [5.894, 9.504, 24.689], [9.592, 4.656, 18.778], [5.563, 7.757, 22.871], [5.542, 1.991, 16.837], [7.031, 0.758, 24.266], [4.063, 3.757, 18.839], [4.448, 9.507, 23.167], [1.844, 9.196, 17.913], [3.074, 2.509, 24.656], [3.376, 7.802, 20.558], [8.275, 4.247, 22.678], [8.615, 4.109, 20.406], [0.641, 6.009, 24.691], [4.387, 9.617, 21.126], [3.082, 9.509, 24.639], [4.288, 2.464, 21.101], [0.304, 0.76, 22.884], [3.023, 0.769, 22.688], [3.105, 4.139, 20.562], [8.352, 0.711, 19.018], [1.78, 4.253, 24.274], [8.325, 2.508, 24.646], [5.206, 0.861, 19.14], [0.315, 7.756, 22.874], [2.905, 3.398, 16.37], [8.288, 7.758, 22.674], [10.363, 0.576, 19.981], [0.384, 6.339, 19.128], [9.344, 9.673, 21.029], [0.64, 9.503, 24.69], [4.696, 8.581, 13.449], [7.015, 2.858, 20.225], [3.841, 7.072, 10.065], [1.34, 7.467, 14.132], [4.784, 8.73, 11.318], [6.904, 0.419, 20.679], [8.282, 9.583, 17.499], [2.655, 6.728, 10.577], [2.81, 0.913, 18.128], [4.292, 4.452, 12.43], [8.351, 5.653, 13.052], [8.429, 6.095, 16.954], [6.0, 9.47, 16.693], [3.563, 8.708, 18.814], [3.25, 6.01, 15.261], [5.883, 2.09, 13.799], [1.982, 0.654, 13.75], [4.593, 3.186, 15.133], [7.065, 6.126, 13.318], [1.636, 10.079, 20.177], [8.72, 3.072, 15.496], [0.034, 10.243, 18.115], [5.839, 6.652, 17.344], [4.864, 7.611, 15.542], [6.89, 4.189, 17.673]]}, "structure_after_r2SCAN": {"cell_angstrom": [10.5, 10.5, 30.0], "elements": "O Si O O O O Si O O O Si O O O Si O O Si O Si O Si O O O Si O Si Si O Si Si O O O O Si O O O O O Si O O O O O Si Si Si Si O O O O O O O O Si O O Si Si Si O O Si O Si O Hf O O O Hf Hf Hf O O O Hf Hf O O O Hf Hf O O Hf O O O O Hf O O Hf Hf Hf O O O O O O Hf O Hf O O O O O Hf O Hf Hf O Hf O Hf O O O O O O Hf O Hf O O O O O Hf Hf O O O O O O Th Th Th B O O O O O O O O Th Th B O O O O Th O", "tags": "10101111011001011011101010001011110111000010000100101010010000010110110022222221112212211212111112211222112221112121212121212121221122121211121111111111111111111111111", "positions_angstrom": [[0.372, 1.44, 14.682], [9.276, 6.598, 9.02], [1.081, 10.134, 10.005], [2.996, 5.014, 5.303], [9.09, 0.107, 10.694], [6.642, 9.549, 10.29], [1.86, 6.045, 14.633], [0.774, 1.325, 11.964], [1.563, 6.036, 7.034], [8.547, 6.247, 10.414], [0.109, 0.07, 11.258], [9.256, 2.443, 7.588], [2.486, 1.594, 9.028], [1.243, 7.687, 17.469], [8.118, 1.306, 7.477], [6.838, 1.295, 11.456], [5.396, 4.999, 10.098], [5.619, 5.34, 8.574], [3.292, 0.185, 11.451], [2.575, 0.286, 9.989], [8.643, 1.942, 13.215], [3.418, 9.474, 7.557], [2.968, 2.79, 13.466], [8.483, 7.932, 8.502], [8.623, 0.561, 15.596], [4.455, 5.193, 6.006], [5.246, 6.572, 5.644], [1.819, 4.564, 6.371], [9.28, 1.794, 14.738], [4.248, 5.209, 7.664], [7.175, 2.326, 12.645], [1.076, 4.311, 10.29], [1.94, 5.177, 13.214], [10.238, 4.502, 11.235], [0.328, 7.123, 8.967], [0.472, 9.423, 12.469], [0.997, 7.883, 12.552], [1.922, 5.703, 10.181], [0.644, 3.569, 8.875], [4.739, 2.2, 7.72], [10.146, 8.079, 6.592], [4.772, 8.794, 6.981], [9.336, 5.766, 11.746], [6.522, 4.073, 8.055], [7.016, 1.912, 6.443], [3.622, 9.763, 9.16], [6.17, 6.789, 8.102], [6.944, 3.813, 11.93], [5.922, 2.996, 6.964], [5.887, 7.631, 6.729], [7.512, 0.403, 10.29], [8.675, 8.676, 7.076], [3.962, 1.242, 15.132], [8.685, 10.321, 7.125], [2.198, 3.477, 11.107], [0.257, 4.085, 6.268], [2.465, 3.141, 6.892], [10.322, 6.976, 12.045], [2.119, 8.528, 7.41], [7.323, 1.287, 8.891], [10.026, 3.853, 7.721], [3.101, 0.407, 6.824], [5.366, 3.873, 5.704], [5.77, 4.873, 11.621], [0.922, 7.451, 7.473], [7.255, 6.091, 17.742], [2.281, 7.692, 11.563], [9.201, 5.213, 8.121], [2.809, 4.03, 12.482], [6.265, 6.345, 12.14], [3.167, 1.871, 7.572], [7.318, 8.254, 6.238], [9.791, 2.845, 23.035], [8.436, 9.848, 24.496], [3.186, 6.344, 24.506], [8.436, 6.344, 24.497], [9.804, 6.343, 23.028], [7.135, 4.592, 24.134], [9.804, 9.846, 23.027], [9.642, 6.284, 20.908], [0.281, 3.054, 17.364], [9.472, 8.111, 18.814], [1.889, 8.094, 24.135], [7.141, 8.095, 24.127], [1.65, 7.532, 20.232], [8.378, 1.108, 22.545], [5.986, 2.846, 24.563], [9.691, 4.567, 16.548], [8.335, 7.919, 20.337], [3.128, 4.587, 22.554], [6.55, 6.483, 14.484], [1.882, 1.096, 24.142], [3.105, 9.58, 16.151], [1.962, 2.582, 20.001], [7.446, 6.268, 19.43], [7.135, 9.279, 19.551], [4.59, 0.525, 16.861], [0.734, 2.845, 24.565], [5.657, 4.592, 22.75], [5.846, 3.195, 18.528], [2.1, 3.206, 17.877], [4.552, 6.345, 23.033], [0.408, 4.592, 22.752], [5.996, 6.35, 24.555], [0.696, 5.432, 15.576], [9.718, 2.742, 20.829], [3.14, 8.097, 22.551], [5.656, 1.099, 22.751], [4.54, 2.846, 23.042], [1.832, 5.027, 19.028], [3.421, 1.089, 20.141], [4.204, 6.278, 20.837], [5.997, 9.843, 24.557], [9.708, 4.921, 18.679], [5.667, 8.096, 22.739], [5.651, 2.289, 16.768], [7.135, 1.097, 24.134], [4.148, 4.087, 18.699], [4.551, 9.846, 23.035], [1.954, 9.471, 17.797], [3.178, 2.848, 24.523], [3.467, 8.133, 20.415], [8.379, 4.586, 22.546], [8.716, 4.439, 20.297], [0.745, 6.348, 24.559], [4.461, 9.932, 20.998], [3.185, 9.848, 24.507], [4.367, 2.824, 20.965], [0.408, 1.099, 22.752], [3.127, 1.108, 22.556], [3.186, 4.484, 20.42], [8.494, 1.037, 18.833], [1.883, 4.592, 24.142], [8.428, 2.846, 24.514], [5.337, 1.186, 19.065], [0.419, 8.095, 22.742], [2.972, 3.61, 16.214], [8.391, 8.097, 22.541], [10.527, 0.928, 19.792], [0.491, 6.638, 18.944], [9.49, 10.034, 20.884], [0.744, 9.842, 24.558], [4.651, 8.764, 13.439], [7.115, 3.176, 20.11], [3.871, 7.104, 10.044], [1.414, 7.558, 14.08], [4.823, 8.76, 11.292], [7.114, 0.799, 20.532], [8.392, 9.831, 17.353], [2.671, 6.783, 10.538], [2.94, 1.206, 18.021], [4.383, 4.545, 12.426], [8.382, 5.748, 13.065], [8.591, 6.351, 16.85], [6.076, 9.72, 16.54], [3.703, 8.965, 18.648], [3.368, 6.169, 15.2], [6.099, 2.289, 13.808], [2.172, 0.714, 13.711], [4.716, 3.444, 15.012], [7.098, 6.227, 13.306], [1.771, 10.371, 20.027], [8.891, 3.237, 15.384], [0.154, 10.497, 17.977], [5.992, 6.947, 17.267], [4.903, 7.856, 15.506], [7.026, 4.476, 17.57]]}, "run_times": ["melt and quench of 2 cells with the learned potential PET-MAD, 64 runs (167 atoms): 2,367 to 5,486 s each on 4 vCPUs (AMD EPYC, Intel Xeon).", "r²SCAN relaxation, 128 runs (167 atoms): 151 to 1,305 s each on 16 vCPUs (AMD EPYC, Intel Xeon).", "HSE06 single point, 4 runs (167 atoms): 779 to 1,494 s each on 16 vCPUs (AMD EPYC, Intel Xeon)."]}